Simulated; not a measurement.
{"formula": "Ba2PtZrO6", "space_group": "Fm-3m", "property": "band gap", "method": {"name": "HSE06, without phonons or spin–orbit coupling, but for the values that name the coupling", "program": "dft", "known_error": "We have no test on such crystals, and in our tests on nine compounds of Pd, Pt or Ir without moments, none an oxide, fluoride or chloride, HSE06 missed the measured gap by 0.3 eV on average, either way."}, "notes": ["If this gap lies between the filled and the empty d levels of Pt, excitations within that shell can absorb light far below it.", "The change that spin–orbit coupling makes to the gap is from HSE06 made self-consistent with it."], "structure": {"cell": {"a": 8.211}, "sites": [["Ba", "8c", 0.25, 0.25, 0.25], ["Pt", "4a", 0, 0, 0], ["Zr", "4b", 0.5, 0.5, 0.5], ["O", "24e", 0.2464, 0, 0]], "relaxed_in": "r²SCAN", "starting_structure": "a calculated one from the Alexandria database"}, "values": {"band_gap_eV": 3.32, "gap_type": "direct", "valence_top_at": "X", "conduction_bottom_at": "X", "least_direct_gap_eV": 3.32, "band_gap_with_spin_orbit_eV": 3.2, "gap_type_with_spin_orbit": "indirect, but nearly direct", "least_direct_gap_with_spin_orbit_eV": 3.23}, "ground_state": {"method": "r²SCAN", "program": "dft", "energy_above_hull_meV_per_atom": 0, "band_gap_eV": 2.01, "band_gap_with_spin_orbit_eV": 1.89, "magnetic_order": "none"}, "notes_on_the_results": {"notes": ["The conduction bands are as low at Γ, to within 0.01 eV."]}, "run_times": {"this_property": ["HSE06 single point (10 atoms, 4×4×4 k-mesh): 12 s on 16 vCPUs (AMD EPYC).", "HSE06 single point with band energies (10 atoms, 3×3×3 k-mesh, bands at 1 k-point): 8 s on 16 vCPUs (AMD EPYC).", "HSE06+SOC single point with band energies (10 atoms, 3×3×3 k-mesh, bands at 1 k-point): 50 s on 16 vCPUs (AMD EPYC).", "Together these used 19 vCPU-minutes."]}}